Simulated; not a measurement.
{"formula": "Mg2AgAl", "space_group": "Pmmm", "property": "Bader charges", "method": {"name": "r²SCAN, with Bader's analysis of the density", "program": "our DFT code", "known_error": "In our tests on over 100 crystals, our DFT code's and VASP's mean charges of an element differed by 0.01 e in the median, and by about 0.3 e at most, in perchlorates, where our DFT code's match a calculation with all the electrons."}, "notes": ["A Bader charge is not an oxidation state: in a salt it's usually smaller, and in an alloy it also counts how the atoms share the space.", "Our own script averages the atoms' charges, and gives any maximum of the density on a bond between two like atoms of a non-metal or metalloid to those atoms.", "Electrons between the atoms, as in an electride, count as an atom's unless the density has a maximum there."], "values": {"mean_charges_e": {"Mg": 1.53, "Ag": -1.71, "Al": -1.35}, "mean_basin_volumes_Å3": {"Mg": 6.5, "Ag": 30.9, "Al": 30.2}}, "structure": {"cell": {"a": 3.175, "b": 3.777, "c": 6.169}, "sites": [["Mg", "2q", 0, 0, 0.244], ["Ag", "1f", 0.5, 0.5, 0], ["Al", "1h", 0.5, 0.5, 0.5]], "relaxed_in": "r²SCAN", "starting_structure": "a calculated one from the Alexandria database"}, "ground_state": {"method": "r²SCAN", "program": "our DFT code", "energy_above_hull_meV_per_atom": 67, "magnetic_order": "none"}, "notes_on_the_results": {"notes": ["The remaining notes are on the crystal's structure and ground state.", "Another structure of this formula, one from Alexandria in space group Cmcm, lies 51 meV per atom below the crystal."]}, "run_times": {"this_property": ["Our DFT code, r²SCAN single point with Bader charges (4 atoms, 2,816 k-points): 27 s on 4 vCPUs (Intel Xeon)."]}}